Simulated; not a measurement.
{"formula": "Y3MoB7", "space_group": "Cmcm", "property": "relaxed structure and formation energy", "method": {"name": "r²SCAN", "program": "dft", "known_error": "On alloys and other crystals with few anions or none in our tests, it missed measured formation enthalpies by 0.05 eV per atom and volumes by 1.5% on average. Its competing phases and elements may have used one too. Put on one zero, their energies agreed within 0.13 meV per atom in nine of ten, but about one magnetic run in fifty ended in another state."}, "notes": ["A learned potential took the relaxation's first steps, and DFT finished it. No distortion of lower symmetry was looked for, except any that an order of spins or orbitals brings, so the crystal may be unstable against one.", "The hull is built from a list of measured and predicted phases of these elements, in the same method. Most of those were relaxed by a learned potential and then loosely by DFT, which in a few left the potential's cell as it was.", "In our tests the cohesive energies of 22 transition metals missed by 0.4 eV per atom on average, and a compound carries its elements' errors in proportion.", "The states at the Fermi level are averaged over about 0.1 eV.", "A label such as Y1 counts that element's sites, in the structure's order.", "The formation energy is relative to hcp Y (ferromagnetic in r²SCAN, unlike the real metal; the moments lower that metal by about 40 meV per Y atom), bcc Mo and α-rhombohedral B.", "Our list of phases has no other structure of this formula, so none was compared."], "structure": {"cell": {"a": 3.479, "b": 15.997, "c": 9.476}, "sites": [["Y", "4c", 0, 0.243, 0.25], ["Y", "8f", 0, 0.1064, 0.5601], ["Mo", "4c", 0, 0.0535, 0.25], ["B", "4c", 0, 0.4566, 0.25], ["B", "8f", 0, 0.2726, 0.5337], ["B", "8f", 0, 0.3657, 0.6476], ["B", "8f", 0, 0.4803, 0.5925]], "relaxed_in": "r²SCAN", "before_relaxation": {"source": "a calculated one from the Alexandria database", "space_group": "Cmcm", "cell": {"a": 3.48, "b": 16.021, "c": 9.489}, "sites": [["Y", "4c", 0, 0.2433, 0.25], ["Y", "8f", 0, 0.1065, 0.5603], ["Mo", "4c", 0, 0.0536, 0.25], ["B", "4c", 0, 0.4569, 0.25], ["B", "8f", 0, 0.2726, 0.5329], ["B", "8f", 0, 0.3653, 0.6472], ["B", "8f", 0, 0.4802, 0.592]]}}, "values": {"formation_energy_eV_per_atom": -0.642, "energy_above_hull_meV_per_atom": 0, "cohesive_energy_eV_per_atom": 6.22, "band_gap_eV": 0.0, "states_at_fermi_level_per_eV_per_atom": 0.17, "unenhanced_sommerfeld_coefficient_mJ_per_K2_per_mol_of_atoms": 0.4, "density_g_per_cm3": 5.52, "volume_Å3_per_atom": 11.98, "magnetic_order": "none", "dimensions_of_bonding": 3, "is_polar": false, "nearest_neighbours_Å": {"B–B": 1.8, "Mo–B": 2.33, "Y–B": 2.64}, "neighbours": {"Y1": "11 B (10 at 2.64 to 2.73 and 1 at 3.42 Å), 1 Mo at 3.03 Å and 8 Y (4 at 3.47, 2 at 3.48 and 2 at 3.66 Å)", "Y2": "11 B at 2.65 to 2.75 Å, 2 Mo at 3.06 and 3.13 Å and 7 Y at 3.47 to 3.66 Å", "Mo": "10 B (2 at 2.33, 4 at 2.35 and 4 at 2.37 Å) and 5 Y (1 at 3.03, 2 at 3.06 and 2 at 3.13 Å)", "B1": "2 B at 1.80 Å (112° apart), 2 Mo at 2.33 Å and 5 Y (4 at 2.70 and 1 at 3.42 Å)", "B2": "3 B (1 at 1.84 and 2 at 1.99 Å) and 6 Y at 2.67 to 2.75 Å", "B3": "3 B (1 at 1.84, 1 at 1.91 and 1 at 1.94 Å), 2 Mo at 2.37 Å and 4 Y (2 at 2.64 and 2 at 2.66 Å)", "B4": "3 B (1 at 1.80, 1 at 1.86 and 1 at 1.91 Å), 2 Mo at 2.35 Å and 4 Y (2 at 2.65 and 2 at 2.68 Å)"}, "shortest_distances_of_other_pairs_Å": {"Mo–Mo": 3.48}, "lowest_mixture_of_other_formulas": [{"formula": "YB2", "space_group": "P6/mmm", "share_of_atoms": 0.545, "formation_energy_eV_per_atom": -0.629, "structure_is_from": "the Materials Project"}, {"formula": "YMoB3", "space_group": "P2_1/m", "share_of_atoms": 0.455, "formation_energy_eV_per_atom": -0.649, "structure_is_by_analogy": true}], "energy_above_that_mixture_meV_per_atom": -4}, "notes_on_the_results": {"notes": ["The relaxed crystal is itself among the listed phases, one built by analogy with a form of Tb₃MoB₇.", "No lower state came from starting with parallel or opposed spins.", "It has no gap, as the valence and conduction bands overlap, by at least 0.24 eV."]}, "run_times": {"relaxation_and_ground_state": ["The learned potential PET-MAD, first guess at the structure, which DFT may not use (22 atoms): 12 s on 4 vCPUs (AMD EPYC).", "r²SCAN single point, 2 runs (22 atoms): 15 s (144 k-points, light settings) and 53 s (40 k-points, spin-polarised) on 4 vCPUs (AMD EPYC).", "r²SCAN single point, 9 runs: from 12 s (22 atoms, 144 k-points, spin-polarised, light settings) to 47 s (44 atoms, 72 k-points, spin-polarised, light settings) on 16 vCPUs (AMD EPYC), summing to 3.6 min.", "r²SCAN relaxation (22 atoms, 192 k-points, 5 steps): 15 s on 16 vCPUs (AMD EPYC).", "r²SCAN single point with band energies, 4 runs (22 atoms, 192 k-points): from 12 s (bands at 60 k-points) to 31 s (bands at 529 k-points) on 16 vCPUs (AMD EPYC), summing to 72 s.", "Together these used 87 vCPU-minutes."]}}